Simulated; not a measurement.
{"formula": "AcZn2AlSi", "space_group": "Imm2", "property": "electric field gradients and quadrupole couplings", "method": {"name": "r²SCAN", "program": "dft", "known_error": "In our tests on 74 crystals, 83 quadrupole couplings of various elements lay typically 10% from the measured ones, and within 25% four times in five, though small ones can be far off."}, "notes": ["The gradients are for atoms at rest. Vzz is the tensor's principal value of largest size. A coupling is the size of eQVzz/h, for the isotope's tabulated quadrupole moment Q (Stone, IAEA, INDC(NDS)-0833, 2021). A site's number counts its element's sites in the structure's order.", "We haven't compared a gradient at Ac with measurement, so the known error doesn't cover it.", "The values leave out spin–orbit coupling."], "caution": "Some of these results are doubtful; see the notes after them.", "values": {"sites": {"Ac": {"Vzz_1e21_V_per_m2": 11.9, "asymmetry": 0.0}, "Zn1": {"Vzz_1e21_V_per_m2": 1.13, "asymmetry": 0.18, "isotope": "67Zn", "quadrupole_coupling_size_MHz": 3.33, "highest_NQR_line_MHz": 0.992}, "Zn2": {"Vzz_1e21_V_per_m2": -3.12, "asymmetry": 0.82, "isotope": "67Zn", "quadrupole_coupling_size_MHz": 9.2, "highest_NQR_line_MHz": 2.51}, "Al": {"Vzz_1e21_V_per_m2": -2.04, "asymmetry": 0.86, "Vzz_axis": "along c", "isotope": "27Al", "quadrupole_coupling_size_MHz": 7.24, "highest_NQR_line_MHz": 1.96}, "Si": {"Vzz_1e21_V_per_m2": 0.66, "asymmetry": 0.23}}}, "structure": {"cell": {"a": 4.366, "b": 4.372, "c": 10.616}, "sites": [["Ac", "2a", 0, 0, 0], ["Zn", "2a", 0, 0, 0.376], ["Zn", "2b", 0, 0.5, 0.25], ["Al", "2b", 0, 0.5, 0.7482], ["Si", "2a", 0, 0, 0.6114]], "relaxed_in": "r²SCAN", "starting_structure": "a calculated one from the Alexandria database"}, "ground_state": {"method": "r²SCAN", "program": "dft", "energy_above_hull_meV_per_atom": 4, "magnetic_order": "none"}, "notes_on_the_results": {"notes": ["By Löwdin's projections, Al's p orbital along the axis of Vzz holds 0.86 electrons, and the two across it 0.83 each on average. These counts move charge from anions to cations, so they compare only between sites with like neighbours, and to about 0.03 electron. In our tests an imbalance of under 0.2 electron followed the gradient poorly.", "At Ac, Zn1, Zn2 and Si, a coarser mesh of k-points may change the gradient by up to a quarter, or by 0.04 × 10²¹ V/m² where it is small.", "Where the asymmetry is near 1, Vzz's sign and axis say little."]}, "run_times": {"this_property": ["r²SCAN single point with electric field gradients (5 atoms, 3,840 k-points): 10 s on 16 vCPUs (AMD EPYC).", "r²SCAN single point with electric field gradients (5 atoms, 1,944 k-points): 66 s on 4 vCPUs (Intel Xeon).", "r²SCAN single point (5 atoms, 864 k-points): 52 s on 4 vCPUs (Intel Xeon).", "Together these used 11 vCPU-minutes."]}}